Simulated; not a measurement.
{"formula": "CuPd2Se4", "space_group": "Fd-3m", "property": "relaxed structure and formation energy", "method": {"name": "r²SCAN", "program": "dft", "known_error": "On compounds other than oxides and halides in our tests, it missed measured formation enthalpies by 0.06 eV per atom and volumes by 1.6% on average. Its competing phases and elements may have used any of our builds. Put on one zero, their energies agreed within 0.13 meV per atom in nine of ten, but about one magnetic run in fifty ended in another state."}, "notes": ["A learned potential took the relaxation's first steps, and DFT finished it. No distortion of lower symmetry was looked for, except any that an order of spins or orbitals brings, so the crystal may be unstable against one.", "The hull is built from a list of measured and predicted phases of these elements, in the same method. Most of those were relaxed by a learned potential and then loosely by DFT, which in a few left the potential's cell as it was.", "In our tests the cohesive energies of 22 transition metals missed by 0.4 eV per atom on average, and a compound carries its elements' errors in proportion.", "The states at the Fermi level are averaged over about 0.1 eV.", "The formation energy is relative to fcc Cu, fcc Pd (ferromagnetic in r²SCAN, unlike the real metal; the moments lower that metal by about 10 meV per Pd atom) and trigonal Se.", "Our list of phases has no other structure of this formula, so none was compared."], "values": {"formation_energy_eV_per_atom": -0.305, "energy_above_hull_meV_per_atom": 3, "cohesive_energy_eV_per_atom": 3.48, "band_gap_eV": 0.0, "states_at_fermi_level_per_eV_per_atom": 0.51, "unenhanced_sommerfeld_coefficient_mJ_per_K2_per_mol_of_atoms": 1.19, "density_g_per_cm3": 6.87, "volume_Å3_per_atom": 20.45, "magnetic_order": "none", "dimensions_of_bonding": 3, "is_polar": false, "nearest_neighbours_Å": {"Cu–Se": 2.41, "Pd–Se": 2.54}, "neighbours": {"Cu": "4 Se at 2.41 Å [CuSe₄ tetrahedron]", "Pd": "6 Se at 2.54 Å [PdSe₆ octahedron, angles 86 to 94°]", "Se": "1 Cu at 2.41 Å and 3 Pd at 2.54 Å"}, "shortest_distances_of_other_pairs_Å": {"Pd–Pd": 3.7}, "lowest_mixture_of_other_formulas": [{"formula": "PdSe2", "space_group": "Pbca", "share_of_atoms": 0.429, "formation_energy_eV_per_atom": -0.325, "structure_is_from": "the Materials Project"}, {"formula": "CuSe", "space_group": "P-3m1", "share_of_atoms": 0.286, "formation_energy_eV_per_atom": -0.203, "structure_is_from": "our own calculations"}, {"formula": "PdSe", "space_group": "P4_2/m", "share_of_atoms": 0.286, "formation_energy_eV_per_atom": -0.389, "structure_is_from": "the Materials Project"}], "energy_above_that_mixture_meV_per_atom": 3}, "structure": {"origin_choice": 2, "cell": {"a": 10.462}, "sites": [["Cu", "8a", 0.125, 0.125, 0.125], ["Pd", "16d", 0.5, 0.5, 0.5], ["Se", "32e", 0.2578, 0.2578, 0.2578]], "relaxed_in": "r²SCAN", "before_relaxation": {"source": "a calculated one from the Alexandria database", "space_group": "Fd-3m", "origin_choice": 2, "cell": {"a": 10.566}, "sites": [["Cu", "8a", 0.125, 0.125, 0.125], ["Pd", "16d", 0.5, 0.5, 0.5], ["Se", "32e", 0.2584, 0.2584, 0.2584]]}}, "notes_on_the_results": {"notes": ["Through its 4 Se, Cu shares corners with 12 Pd. Through its 6 Se, Pd shares edges with 6 Pd, and corners with 6 Cu.", "No lower state came from starting with parallel or opposed spins. The first, coarse run had moments, which died in the relaxation."]}, "run_times": {"relaxation_and_ground_state": ["The learned potential PET-MAD, first guess at the structure, which DFT may not use (14 atoms): 9 s on 4 vCPUs (AMD EPYC).", "r²SCAN single point, 7 runs (14 atoms): from 8 s (128 k-points, light settings) to 17 s (7×7×7 k-mesh) on 4 vCPUs (AMD EPYC), summing to 88 s.", "r²SCAN single point, 3 runs (spin-polarised, light settings): from 14 s (14 atoms, 5×5×5 k-mesh) to 29 s (28 atoms, 64 k-points) on 16 vCPUs (AMD EPYC), summing to 71 s.", "r²SCAN relaxation, 2 runs (14 atoms, 5×5×5 k-mesh, spin-polarised, 5 steps): 13 to 14 s each on 16 vCPUs (AMD EPYC).", "r²SCAN single point with band energies (14 atoms, 6×6×6 k-mesh, bands at 47 k-points): 13 s on 16 vCPUs (AMD EPYC).", "Together these used 36 vCPU-minutes."]}}